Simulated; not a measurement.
{"material": "amorphous Sc₀.₈Ti₀.₂O₁.₆ on InP", "family": "amorphous insulators on silicon, germanium and other cubic channels", "design": {"channel": "InP", "host": "Sc", "guest": "Ti", "share": 0.2, "nitrogen": 0}, "what": "one periodic stack of amorphous Sc₀.₈Ti₀.₂O₁.₆ and InP(001), with two interfaces", "formula": "In48Sc44Ti11O100P40", "method": "A stack is periodic, with two abrupt interfaces on InP(001), and has no native oxide, interlayer, hydrogen or fixed charge. Both of the channel's faces end in In. The insulator has just enough extra anions to take the electrons of the faces' cut bonds. The insulator was melted and quenched between the faces by the learned potential PET-MAD, with every mass set to 25 u, under restraints that keep the channel whole, its back bonds free of anions, the anions apart and the film unpolarised. Then r²SCAN relaxed it for up to about eight steps at one k-point, with the channel's inner planes held, and lined up the two sides by the potentials at their atoms. The insulator's edges are medians over 6 cells of the glass alone, which PET-MAD quenched and r²SCAN relaxed. They are from PBE0 with 1/ε∞ of exact exchange, in one snapshot of PET-MAD's zero-point and 300 K vibrations. The channel's edges are HSE06's at r²SCAN's lattice, with the valence edge raised as spin–orbit coupling raises r²SCAN's. The code is our DFT code, but for the channel's lattice and spin–orbit shift and the glass's ε∞, which are VASP's.", "check_against_measurements": {"summary": "This method failed its check, against internal photoemission from one group on 12 channels and photoemission from seven groups on silicon. Between channels, a change in the insulator's conduction edge over the channel's valence edge was 0.68 eV off (root mean square), where 0.5 was allowed and predicting no change gives 0.70. A change of insulator was 0.69 eV off for electrons, against 0.64, and 0.87 for holes, against 0.92. Without silica, both were about twice as far off as predicting no change. Against internal photoemission, the conduction edges of insulators other than silica lay 0.5 eV too low on silicon, on average, and 0.5 eV too high on germanium. Barriers for holes were 0.7 eV too high on average, and Al₂O₃'s and HfO₂'s on silicon 0.9 to 2.3 eV too high. Nine of the alloy channels weren't compared, SiGe among them. The channel's gap, which the barrier for electrons subtracts, is unchecked, as are the density, the permittivity and the bonds.", "properties": {}}, "caveats": ["The potential feels no long-range field, and it sets where the ions near the interface end up, and so the interface's dipole. Melting eight pairs again in r²SCAN moved their mean barriers by up to 0.7 eV, and the standard errors leave that out.", "A stack has a gap if r²SCAN gives it over 0.3 eV at its one k-point. The others are averaged in, and the mean is unsound if they are the majority.", "By our own rule, a cell is partly crystallised if its cations' strongest Bragg peak is over half a perfect crystal's. Glassy ones have 0.15 to 0.4 of it, and some lie between.", "The hybrid's gaps of these glasses can miss those of real films by about 2 eV either way. Silica's is 9.9 eV against a measured 8.9 (Afanas'ev and Stesmans, 2000)."], "this_stack": {"electron_barrier_ev": 1.863, "hole_barrier_ev": 2.345, "r2scan_gap_at_one_k_point_ev": 1.747}, "mean_of_all_stacks": {"electron_barrier_ev": 2.219, "hole_barrier_ev": 1.988, "percent_with_a_gap": 100.0}, "partly_crystallised": false, "strongest_bragg_peak_of_the_cations": 0.165, "mean_atom_of_the_channel_faces": {"bonds_to_insulator_anions": 2.5, "bonds_to_insulator_cations": 0.125, "bonds_along_the_face": 0.0, "share_with_under_four_bonds": 0.0}, "largest_force_left_ev_angstrom": 0.063, "quench_ps": 13.8, "structure_from_learned_potential": {"lattice_angstrom": [[11.81, 0.0, 0.0], [0.0, 11.81, 0.0], [0.0, 0.0, 31.462]], "sites_fractional": [["In", 0.001, 0.994, 0.4618], ["In", 0.2742, 0.2664, 0.4761], ["In", 0.0084, 0.482, 0.4622], ["In", 0.2684, 0.7881, 0.4799], ["In", 0.5159, 0.0093, 0.4769], ["In", 0.7583, 0.2561, 0.4771], ["In", 0.4864, 0.4944, 0.4691], ["In", 0.7802, 0.7539, 0.4768], ["P", 0.1449, 0.3683, 0.4208], ["P", 0.3825, 0.1277, 0.4277], ["P", 0.1399, 0.876, 0.4207], ["P", 0.3724, 0.6401, 0.4279], ["P", 0.6249, 0.3734, 0.4267], ["P", 0.8768, 0.1337, 0.4241], ["P", 0.634, 0.8752, 0.4252], ["P", 0.8861, 0.6285, 0.4231], ["In", 0.0041, 0.2525, 0.3754], ["In", 0.2582, 0.0087, 0.3757], ["In", 0.0059, 0.7538, 0.3749], ["In", 0.2572, 0.5098, 0.3762], ["In", 0.502, 0.2514, 0.3768], ["In", 0.7503, 0.0018, 0.3767], ["In", 0.5049, 0.7559, 0.3775], ["In", 0.7505, 0.5016, 0.3779], ["P", 0.125, 0.125, 0.3284], ["P", 0.375, 0.375, 0.3284], ["P", 0.125, 0.625, 0.3284], ["P", 0.375, 0.875, 0.3284], ["P", 0.625, 0.125, 0.3284], ["P", 0.875, 0.375, 0.3284], ["P", 0.625, 0.625, 0.3284], ["P", 0.875, 0.875, 0.3284], ["In", 0.0, 0.0, 0.2815], ["In", 0.25, 0.25, 0.2815], ["In", 0.0, 0.5, 0.2815], ["In", 0.25, 0.75, 0.2815], ["In", 0.5, 0.0, 0.2815], ["In", 0.75, 0.25, 0.2815], ["In", 0.5, 0.5, 0.2815], ["In", 0.75, 0.75, 0.2815], ["P", 0.125, 0.375, 0.2346], ["P", 0.375, 0.125, 0.2346], ["P", 0.125, 0.875, 0.2346], ["P", 0.375, 0.625, 0.2346], ["P", 0.625, 0.375, 0.2346], ["P", 0.875, 0.125, 0.2346], ["P", 0.625, 0.875, 0.2346], ["P", 0.875, 0.625, 0.2346], ["In", 0.0, 0.25, 0.1877], ["In", 0.25, 0.0, 0.1877], ["In", 0.0, 0.75, 0.1877], ["In", 0.25, 0.5, 0.1877], ["In", 0.5, 0.25, 0.1877], ["In", 0.75, 0.0, 0.1877], ["In", 0.5, 0.75, 0.1877], ["In", 0.75, 0.5, 0.1877], ["P", 0.125, 0.125, 0.1408], ["P", 0.375, 0.375, 0.1408], ["P", 0.125, 0.625, 0.1408], ["P", 0.375, 0.875, 0.1408], ["P", 0.625, 0.125, 0.1408], ["P", 0.875, 0.375, 0.1408], ["P", 0.625, 0.625, 0.1408], ["P", 0.875, 0.875, 0.1408], ["In", 0.0008, 0.0022, 0.0911], ["In", 0.2534, 0.2483, 0.0893], ["In", 0.0004, 0.5019, 0.0909], ["In", 0.2499, 0.7496, 0.0926], ["In", 0.5021, 0.004, 0.0924], ["In", 0.7553, 0.2413, 0.0921], ["In", 0.4983, 0.5011, 0.0931], ["In", 0.7545, 0.7469, 0.094], ["P", 0.1365, 0.3865, 0.0406], ["P", 0.3861, 0.1248, 0.0389], ["P", 0.1247, 0.8732, 0.0433], ["P", 0.3887, 0.6395, 0.0458], ["P", 0.619, 0.3634, 0.0492], ["P", 0.8777, 0.1198, 0.0384], ["P", 0.6432, 0.8849, 0.0488], ["P", 0.8687, 0.6226, 0.0431], ["In", 0.9813, 0.283, 0.9996], ["In", 0.2806, 0.9693, 0.9986], ["In", 0.0091, 0.733, 0.9961], ["In", 0.2725, 0.5203, 0.9943], ["In", 0.507, 0.2673, 0.9885], ["In", 0.7842, 0.9529, 0.987], ["In", 0.5208, 0.7738, 0.9977], ["In", 0.7239, 0.4893, 0.9988], ["Sc", 0.2695, 0.7362, 0.9273], ["Sc", 0.9284, 0.8101, 0.7908], ["O", 0.7054, 0.873, 0.66], ["O", 0.4252, 0.7143, 0.6729], ["O", 0.369, 0.8315, 0.9657], ["O", 0.0209, 0.6669, 0.7757], ["O", 0.6215, 0.6069, 0.6803], ["Sc", 0.0241, 0.5991, 0.8405], ["Sc", 0.3453, 0.6522, 0.6196], ["O", 0.9862, 0.6863, 0.5817], ["Sc", 0.8765, 0.4595, 0.5445], ["Sc", 0.9538, 0.535, 0.7434], ["O", 0.8984, 0.1948, 0.6475], ["O", 0.5846, 0.2377, 0.7524], ["Sc", 0.115, 0.3375, 0.5741], ["O", 0.3504, 0.7595, 0.8627], ["Ti", 0.1631, 0.994, 0.8948], ["Sc", 0.2131, 0.4741, 0.8866], ["O", 0.3245, 0.5701, 0.9232], ["O", 0.9614, 0.361, 0.7582], ["O", 0.6424, 0.0091, 0.7816], ["O", 0.0642, 0.9556, 0.5991], ["Sc", 0.675, 0.9454, 0.7229], ["O", 0.1014, 0.2965, 0.692], ["Sc", 0.7797, 0.528, 0.6695], ["O", 0.2202, 0.0399, 0.943], ["Sc", 0.1624, 0.0092, 0.7356], ["Sc", 0.1885, 0.8884, 0.6413], ["O", 0.8056, 0.5821, 0.9038], ["Sc", 0.6563, 0.6663, 0.7518], ["O", 0.2593, 0.139, 0.7637], ["O", 0.5549, 0.9132, 0.8685], ["O", 0.114, 0.5006, 0.6166], ["Sc", 0.7469, 0.9675, 0.539], ["Sc", 0.1333, 0.7462, 0.7314], ["O", 0.7386, 0.3018, 0.5449], ["Ti", 0.3835, 0.4338, 0.5654], ["O", 0.5577, 0.7584, 0.808], ["O", 0.1378, 0.7495, 0.5217], ["O", 0.803, 0.0324, 0.9242], ["O", 0.1661, 0.8419, 0.8917], ["Sc", 0.0099, 0.8521, 0.5494], ["O", 0.0934, 0.9871, 0.5175], ["O", 0.4544, 0.5914, 0.7436], ["O", 0.25, 0.8621, 0.7039], ["O", 0.6395, 0.8723, 0.952], ["Sc", 0.6895, 0.8863, 0.8239], ["O", 0.4105, 0.4116, 0.9723], ["Sc", 0.587, 0.1894, 0.5588], ["O", 0.2896, 0.9815, 0.5982], ["O", 0.6603, 0.324, 0.8217], ["O", 0.8408, 0.8763, 0.7307], ["O", 0.5702, 0.813, 0.7236], ["O", 0.3579, 0.9241, 0.7804], ["O", 0.5226, 0.3499, 0.5653], ["Sc", 0.5661, 0.4067, 0.7716], ["Sc", 0.0276, 0.639, 0.6449], ["O", 0.9425, 0.3332, 0.5794], ["O", 0.7539, 0.8006, 0.8765], ["O", 0.4489, 0.1688, 0.8249], ["Sc", 0.6305, 0.0247, 0.9109], ["Ti", 0.3448, 0.0667, 0.8027], ["O", 0.2832, 0.3522, 0.5906], ["O", 0.5791, 0.6489, 0.8883], ["O", 0.6555, 0.8326, 0.5181], ["Sc", 0.9254, 0.3137, 0.6936], ["O", 0.8862, 0.8922, 0.4985], ["O", 0.5256, 0.399, 0.702], ["O", 0.1902, 0.7259, 0.6192], ["O", 0.6544, 0.6866, 0.5922], ["O", 0.6124, 0.0066, 0.5843], ["O", 0.6716, 0.1267, 0.8597], ["O", 0.7805, 0.5014, 0.6007], ["Ti", 0.873, 0.8407, 0.6753], ["O", 0.9751, 0.7572, 0.8514], ["O", 0.8145, 0.3197, 0.8838], ["Sc", 0.1722, 0.452, 0.6784], ["Sc", 0.6446, 0.2894, 0.8921], ["Sc", 0.509, 0.5061, 0.9309], ["O", 0.8511, 0.6901, 0.6471], ["Sc", 0.9303, 0.0914, 0.7973], ["O", 0.3661, 0.3998, 0.504], ["O", 0.9938, 0.2629, 0.9347], ["O", 0.4498, 0.0963, 0.5344], ["O", 0.4927, 0.3781, 0.8836], ["Sc", 0.5402, 0.7323, 0.5434], ["O", 0.6746, 0.2158, 0.6197], ["O", 0.5744, 0.1707, 0.9375], ["O", 0.6115, 0.6253, 0.972], ["O", 0.3086, 0.5806, 0.5607], ["O", 0.1963, 0.5589, 0.833], ["O", 0.0949, 0.1773, 0.6019], ["O", 0.1071, 0.5984, 0.7023], ["Sc", 0.1381, 0.6126, 0.5612], ["Sc", 0.4361, 0.9552, 0.5709], ["O", 0.769, 0.7428, 0.7956], ["O", 0.4136, 0.414, 0.8004], ["O", 0.8834, 0.8141, 0.9541], ["Ti", 0.0144, 0.079, 0.6365], ["O", 0.6412, 0.4037, 0.9435], ["O", 0.8889, 0.9793, 0.6516], ["O", 0.1197, 0.0334, 0.6742], ["Sc", 0.8481, 0.3357, 0.8163], ["O", 0.6523, 0.5406, 0.7939], ["Sc", 0.1246, 0.2793, 0.7529], ["O", 0.0991, 0.8841, 0.7755], ["O", 0.2456, 0.0133, 0.8431], ["O", 0.8062, 0.5982, 0.7284], ["Sc", 0.6296, 0.2574, 0.6887], ["O", 0.4597, 0.7904, 0.5961], ["O", 0.3237, 0.5209, 0.6685], ["O", 0.7982, 0.1862, 0.7807], ["O", 0.5543, 0.5702, 0.5237], ["O", 0.8841, 0.5109, 0.8214], ["O", 0.013, 0.0223, 0.8885], ["O", 0.8796, 0.4224, 0.9788], ["O", 0.8628, 0.9477, 0.8238], ["O", 0.8153, 0.6307, 0.5293], ["O", 0.2105, 0.4276, 0.7474], ["O", 0.7576, 0.3603, 0.6909], ["Sc", 0.7263, 0.0378, 0.6334], ["Ti", 0.6518, 0.1663, 0.7992], ["Sc", 0.901, 0.4397, 0.917], ["Sc", 0.7439, 0.6159, 0.842], ["O", 0.8322, 0.0937, 0.5755], ["O", 0.055, 0.4846, 0.5288], ["Sc", 0.9105, 0.1676, 0.8974], ["Ti", 0.4701, 0.5375, 0.688], ["O", 0.9616, 0.214, 0.8369], ["O", 0.1543, 0.6631, 0.9676], ["O", 0.4788, 0.5286, 0.6113], ["Sc", 0.4007, 0.7807, 0.7325], ["Sc", 0.2983, 0.5366, 0.78], ["Ti", 0.5042, 0.7668, 0.8603], ["Sc", 0.5824, 0.7545, 0.6487], ["Ti", 0.8155, 0.6969, 0.5839], ["O", 0.1753, 0.2259, 0.527], ["O", 0.4139, 0.8612, 0.512], ["Ti", 0.8222, 0.2389, 0.5926], ["O", 0.0278, 0.8016, 0.6787], ["O", 0.869, 0.3952, 0.4855], ["O", 0.271, 0.7123, 0.7707], ["Ti", 0.403, 0.3134, 0.8444], ["O", 0.0395, 0.1193, 0.7518], ["O", 0.0498, 0.4995, 0.8937], ["O", 0.8363, 0.8473, 0.5763], ["Sc", 0.2422, 0.8335, 0.8202], ["Sc", 0.904, 0.8796, 0.889], ["O", 0.6571, 0.085, 0.6888], ["Sc", 0.1752, 0.0749, 0.5611], ["O", 0.6675, 0.1043, 0.504], ["Sc", 0.6187, 0.4953, 0.578], ["Sc", 0.7196, 0.7167, 0.9306], ["O", 0.9457, 0.4781, 0.6784], ["O", 0.2629, 0.3248, 0.8627]]}, "structure_after_r2scan": {"lattice_angstrom": [[11.81, 0.0, 0.0], [0.0, 11.81, 0.0], [0.0, 0.0, 31.462]], "sites_fractional": [["In", 0.9891, 0.9864, 0.4625], ["In", 0.2602, 0.2565, 0.4763], ["In", 0.9961, 0.4721, 0.4633], ["In", 0.2542, 0.7804, 0.4807], ["In", 0.5031, 0.0007, 0.4774], ["In", 0.7455, 0.2474, 0.4777], ["In", 0.4739, 0.4858, 0.4694], ["In", 0.7666, 0.7468, 0.4766], ["P", 0.1369, 0.3645, 0.4213], ["P", 0.3752, 0.1229, 0.4279], ["P", 0.1324, 0.873, 0.4213], ["P", 0.3647, 0.636, 0.4286], ["P", 0.6177, 0.3696, 0.4273], ["P", 0.8694, 0.13, 0.4249], ["P", 0.6265, 0.8712, 0.4257], ["P", 0.8807, 0.624, 0.4242], ["In", 0.999, 0.2476, 0.3756], ["In", 0.2534, 0.004, 0.3758], ["In", 0.0014, 0.7488, 0.3753], ["In", 0.2525, 0.5053, 0.3765], ["In", 0.4974, 0.2471, 0.377], ["In", 0.7455, 0.9971, 0.377], ["In", 0.5, 0.7513, 0.3778], ["In", 0.7467, 0.4979, 0.3782], ["P", 0.125, 0.125, 0.3284], ["P", 0.375, 0.375, 0.3284], ["P", 0.125, 0.625, 0.3284], ["P", 0.375, 0.875, 0.3284], ["P", 0.625, 0.125, 0.3284], ["P", 0.875, 0.375, 0.3284], ["P", 0.625, 0.625, 0.3284], ["P", 0.875, 0.875, 0.3284], ["In", 0.0, 0.0, 0.2815], ["In", 0.25, 0.25, 0.2815], ["In", 0.0, 0.5, 0.2815], ["In", 0.25, 0.75, 0.2815], ["In", 0.5, 0.0, 0.2815], ["In", 0.75, 0.25, 0.2815], ["In", 0.5, 0.5, 0.2815], ["In", 0.75, 0.75, 0.2815], ["P", 0.125, 0.375, 0.2346], ["P", 0.375, 0.125, 0.2346], ["P", 0.125, 0.875, 0.2346], ["P", 0.375, 0.625, 0.2346], ["P", 0.625, 0.375, 0.2346], ["P", 0.875, 0.125, 0.2346], ["P", 0.625, 0.875, 0.2346], ["P", 0.875, 0.625, 0.2346], ["In", 0.0, 0.25, 0.1877], ["In", 0.25, 0.0, 0.1877], ["In", 0.0, 0.75, 0.1877], ["In", 0.25, 0.5, 0.1877], ["In", 0.5, 0.25, 0.1877], ["In", 0.75, 0.0, 0.1877], ["In", 0.5, 0.75, 0.1877], ["In", 0.75, 0.5, 0.1877], ["P", 0.125, 0.125, 0.1408], ["P", 0.375, 0.375, 0.1408], ["P", 0.125, 0.625, 0.1408], ["P", 0.375, 0.875, 0.1408], ["P", 0.625, 0.125, 0.1408], ["P", 0.875, 0.375, 0.1408], ["P", 0.625, 0.625, 0.1408], ["P", 0.875, 0.875, 0.1408], ["In", 0.9988, 0.0033, 0.0912], ["In", 0.2519, 0.2475, 0.0896], ["In", 0.9988, 0.5016, 0.0911], ["In", 0.2473, 0.7511, 0.0925], ["In", 0.5004, 0.0049, 0.0925], ["In", 0.7548, 0.2409, 0.0923], ["In", 0.4968, 0.5018, 0.0935], ["In", 0.7538, 0.7471, 0.0942], ["P", 0.1304, 0.3821, 0.0411], ["P", 0.382, 0.1232, 0.0391], ["P", 0.1185, 0.8716, 0.0433], ["P", 0.3832, 0.6366, 0.0465], ["P", 0.613, 0.3593, 0.0509], ["P", 0.8713, 0.116, 0.0387], ["P", 0.638, 0.8823, 0.0492], ["P", 0.8621, 0.6179, 0.0437], ["In", 0.972, 0.2804, 0.0004], ["In", 0.2728, 0.9691, 0.9989], ["In", 0.0012, 0.7291, 0.9973], ["In", 0.2637, 0.5155, 0.9967], ["In", 0.5023, 0.2663, 0.989], ["In", 0.7745, 0.9452, 0.9873], ["In", 0.5123, 0.7696, 0.999], ["In", 0.713, 0.4848, 0.9994], ["Sc", 0.2552, 0.7307, 0.9309], ["Sc", 0.9112, 0.7977, 0.7898], ["O", 0.6878, 0.8614, 0.6605], ["O", 0.4079, 0.7029, 0.6735], ["O", 0.3577, 0.8278, 0.9675], ["O", 0.0038, 0.6542, 0.775], ["O", 0.6048, 0.5965, 0.6815], ["Sc", 0.0121, 0.587, 0.8395], ["Sc", 0.3289, 0.6405, 0.6206], ["O", 0.9688, 0.6715, 0.582], ["Sc", 0.8639, 0.4537, 0.5455], ["Sc", 0.9342, 0.5213, 0.7444], ["O", 0.8816, 0.1834, 0.6478], ["O", 0.5673, 0.2236, 0.7537], ["Sc", 0.0979, 0.3265, 0.5737], ["O", 0.3251, 0.7585, 0.8648], ["Ti", 0.1452, 0.9847, 0.8987], ["Sc", 0.1993, 0.4695, 0.8886], ["O", 0.3121, 0.5633, 0.9246], ["O", 0.9416, 0.347, 0.7587], ["O", 0.6297, 0.9953, 0.7828], ["O", 0.0468, 0.9444, 0.5994], ["Sc", 0.6582, 0.9332, 0.7236], ["O", 0.0827, 0.2848, 0.6929], ["Sc", 0.7609, 0.5155, 0.6705], ["O", 0.2084, 0.0427, 0.9441], ["Sc", 0.1431, 0.9976, 0.7357], ["Sc", 0.1707, 0.8774, 0.641], ["O", 0.7868, 0.5693, 0.9041], ["Sc", 0.6362, 0.6535, 0.7528], ["O", 0.2365, 0.1269, 0.7663], ["O", 0.5415, 0.8996, 0.8701], ["O", 0.0966, 0.4877, 0.6176], ["Sc", 0.7319, 0.9577, 0.5389], ["Sc", 0.1151, 0.7339, 0.7302], ["O", 0.7204, 0.2856, 0.5451], ["Ti", 0.3678, 0.4226, 0.5645], ["O", 0.5383, 0.7468, 0.8096], ["O", 0.1237, 0.7391, 0.5226], ["O", 0.7859, 0.0319, 0.9274], ["O", 0.1342, 0.8355, 0.9055], ["Sc", 0.9946, 0.8421, 0.5491], ["O", 0.0797, 0.9755, 0.5185], ["O", 0.4386, 0.5812, 0.744], ["O", 0.2322, 0.8509, 0.7036], ["O", 0.6281, 0.8637, 0.9525], ["Sc", 0.6737, 0.8721, 0.8257], ["O", 0.4006, 0.4082, 0.9749], ["Sc", 0.571, 0.1792, 0.5594], ["O", 0.2729, 0.9701, 0.5989], ["O", 0.6439, 0.3111, 0.8224], ["O", 0.8224, 0.861, 0.731], ["O", 0.5525, 0.8018, 0.7249], ["O", 0.3376, 0.9139, 0.781], ["O", 0.5071, 0.3405, 0.5674], ["Sc", 0.5492, 0.3925, 0.773], ["Sc", 0.0089, 0.6255, 0.6452], ["O", 0.9249, 0.3226, 0.5795], ["O", 0.746, 0.7891, 0.8772], ["O", 0.4229, 0.1559, 0.8281], ["Sc", 0.6156, 0.0156, 0.9126], ["Ti", 0.3208, 0.0547, 0.8053], ["O", 0.2668, 0.3423, 0.5897], ["O", 0.5582, 0.644, 0.8904], ["O", 0.6412, 0.822, 0.5191], ["Sc", 0.9067, 0.3014, 0.6942], ["O", 0.8724, 0.8852, 0.4991], ["O", 0.5087, 0.3868, 0.7039], ["O", 0.1724, 0.7133, 0.6198], ["O", 0.6381, 0.6756, 0.5927], ["O", 0.5965, 0.996, 0.5848], ["O", 0.6538, 0.1145, 0.8602], ["O", 0.7629, 0.4888, 0.6014], ["Ti", 0.8542, 0.8284, 0.6751], ["O", 0.968, 0.746, 0.8502], ["O", 0.7982, 0.3092, 0.8848], ["Sc", 0.1547, 0.4392, 0.6791], ["Sc", 0.6282, 0.279, 0.8932], ["Sc", 0.4946, 0.4995, 0.9319], ["O", 0.8333, 0.6775, 0.6475], ["Sc", 0.9155, 0.0783, 0.7996], ["O", 0.3532, 0.3899, 0.504], ["O", 0.9795, 0.2599, 0.9352], ["O", 0.4337, 0.0861, 0.5351], ["O", 0.4766, 0.3689, 0.8848], ["Sc", 0.5239, 0.7231, 0.5435], ["O", 0.6582, 0.204, 0.6204], ["O", 0.5602, 0.1619, 0.9382], ["O", 0.601, 0.6179, 0.9733], ["O", 0.2943, 0.5699, 0.562], ["O", 0.1844, 0.5504, 0.8337], ["O", 0.0794, 0.1669, 0.6025], ["O", 0.0902, 0.5856, 0.702], ["Sc", 0.1236, 0.6025, 0.5621], ["Sc", 0.4208, 0.9444, 0.5715], ["O", 0.7512, 0.7295, 0.7966], ["O", 0.3958, 0.4011, 0.8014], ["O", 0.8725, 0.8067, 0.9547], ["Ti", 0.9966, 0.0677, 0.6361], ["O", 0.6245, 0.3919, 0.9455], ["O", 0.8713, 0.9687, 0.6531], ["O", 0.1016, 0.0228, 0.6743], ["Sc", 0.8311, 0.3223, 0.8173], ["O", 0.6341, 0.528, 0.7956], ["Sc", 0.1037, 0.2669, 0.7538], ["O", 0.0808, 0.8709, 0.7746], ["O", 0.2222, 0.9932, 0.8446], ["O", 0.787, 0.5848, 0.7296], ["Sc", 0.6107, 0.2442, 0.6898], ["O", 0.4441, 0.7795, 0.5971], ["O", 0.3063, 0.5084, 0.6701], ["O", 0.7832, 0.1727, 0.7823], ["O", 0.5349, 0.5593, 0.5256], ["O", 0.8695, 0.499, 0.8212], ["O", 0.9956, 0.0152, 0.8897], ["O", 0.8679, 0.4176, 0.9796], ["O", 0.8494, 0.9328, 0.8247], ["O", 0.7985, 0.6225, 0.5297], ["O", 0.1888, 0.4154, 0.7494], ["O", 0.7391, 0.3473, 0.6922], ["Sc", 0.7091, 0.0264, 0.6338], ["Ti", 0.6373, 0.152, 0.8002], ["Sc", 0.8879, 0.4295, 0.9177], ["Sc", 0.7309, 0.6022, 0.8422], ["O", 0.8169, 0.0814, 0.5765], ["O", 0.0423, 0.4727, 0.5301], ["Sc", 0.8951, 0.1593, 0.8997], ["Ti", 0.4543, 0.5244, 0.6879], ["O", 0.9455, 0.2039, 0.838], ["O", 0.1455, 0.6517, 0.9714], ["O", 0.4643, 0.52, 0.615], ["Sc", 0.3833, 0.7686, 0.732], ["Sc", 0.2824, 0.5238, 0.78], ["Ti", 0.4821, 0.758, 0.8615], ["Sc", 0.5648, 0.7424, 0.6486], ["Ti", 0.7991, 0.6879, 0.5841], ["O", 0.1594, 0.2154, 0.5269], ["O", 0.401, 0.8506, 0.5133], ["Ti", 0.805, 0.2277, 0.5926], ["O", 0.0096, 0.7886, 0.6787], ["O", 0.8555, 0.3878, 0.4874], ["O", 0.2538, 0.7002, 0.7701], ["Ti", 0.3838, 0.3035, 0.8465], ["O", 0.0197, 0.1066, 0.7526], ["O", 0.0352, 0.4944, 0.8941], ["O", 0.822, 0.8378, 0.5772], ["Sc", 0.2248, 0.8202, 0.8175], ["Sc", 0.8999, 0.8636, 0.8891], ["O", 0.6389, 0.0728, 0.6893], ["Sc", 0.1607, 0.0655, 0.5615], ["O", 0.6526, 0.0931, 0.5046], ["Sc", 0.6011, 0.4873, 0.5797], ["Sc", 0.7052, 0.7092, 0.9309], ["O", 0.9266, 0.4663, 0.6793], ["O", 0.2456, 0.3184, 0.8657]]}, "definitions": "The barrier for holes is the channel's valence edge less the insulator's, and that for electrons is the insulator's conduction edge less the channel's. By our own rule, the glass's valence edge passes over one filled level for every 20 anions, which in oxides usually puts it 0.2 to 0.7 eV under the highest, and with nitrogen can put it further. Its conduction edge passes over up to as many empty levels that are spread over fewer than ten atoms.", "run_times": ["r²SCAN and HSE06 on the channel's crystal in our DFT code (8 atoms): 28 s on 16 vCPUs (AMD EPYC).", "melt, quench and vibrations of the glass with PET-MAD, 6 runs (104 atoms): 1,713 to 5,032 s each on 4 vCPUs (AMD EPYC).", "r²SCAN relaxation of the glass in our DFT code, 6 runs (104 atoms): 136 to 363 s each on 16 vCPUs (AMD EPYC).", "levels of the glass in our DFT code, once with HSE06 and twice with dielectric-dependent PBE0, 6 runs (104 atoms): 237 to 515 s each on 16 vCPUs (AMD EPYC, Intel Xeon).", "melt and quench of the insulator on the channel with PET-MAD, 10 runs (243 atoms): 676 to 1,397 s each on 16 vCPUs (AMD EPYC, Intel Xeon).", "r²SCAN relaxation of the stack in our DFT code, 10 runs (243 atoms): 240 to 429 s each on 16 vCPUs (AMD EPYC, Intel Xeon)."]}